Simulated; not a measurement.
{"material": "amorphous Ti₀.₈Sc₀.₂O₁.₉ on Si", "family": "amorphous insulators on silicon, germanium and other cubic channels", "design": {"channel": "Si", "host": "Ti", "guest": "Sc", "share": 0.2, "nitrogen": 0}, "what": "one periodic stack of amorphous Ti₀.₈Sc₀.₂O₁.₉ and Si(001), with two interfaces", "formula": "Sc8Ti32O92Si88", "method": "A stack is periodic, with two abrupt interfaces on Si(001), and has no native oxide, interlayer, hydrogen or fixed charge. The insulator has just enough extra anions to take the electrons of the faces' cut bonds. The insulator was melted and quenched between the faces by the learned potential PET-MAD, with every mass set to 25 u, under restraints that keep the channel whole, its back bonds free of anions, the anions apart and the film unpolarised. Then r²SCAN relaxed it for up to about eight steps at one k-point, with the channel's inner planes held, and lined up the two sides by the potentials at their atoms. The insulator's edges are medians over 6 cells of the glass alone, which PET-MAD quenched and r²SCAN relaxed. They are from PBE0 with 1/ε∞ of exact exchange, in one snapshot of PET-MAD's zero-point and 300 K vibrations. The channel's edges are HSE06's at r²SCAN's lattice, with the valence edge raised as spin–orbit coupling raises r²SCAN's. The code is our DFT code, but for the channel's lattice and spin–orbit shift and the glass's ε∞, which are VASP's.", "check_against_measurements": {"summary": "This method failed its check, against internal photoemission from one group on 12 channels and photoemission from seven groups on silicon. Between channels, a change in the insulator's conduction edge over the channel's valence edge was 0.68 eV off (root mean square), where 0.5 was allowed and predicting no change gives 0.70. A change of insulator was 0.69 eV off for electrons, against 0.64, and 0.87 for holes, against 0.92. Without silica, both were about twice as far off as predicting no change. Against internal photoemission, the conduction edges of insulators other than silica lay 0.5 eV too low on silicon, on average, and 0.5 eV too high on germanium. Barriers for holes were 0.7 eV too high on average, and Al₂O₃'s and HfO₂'s on silicon 0.9 to 2.3 eV too high. Nine of the alloy channels weren't compared, SiGe among them. The channel's gap, which the barrier for electrons subtracts, is unchecked, as are the density, the permittivity and the bonds.", "properties": {}}, "caveats": ["The potential feels no long-range field, and it sets where the ions near the interface end up, and so the interface's dipole. Melting eight pairs again in r²SCAN moved their mean barriers by up to 0.7 eV, and the standard errors leave that out.", "A stack has a gap if r²SCAN gives it over 0.3 eV at its one k-point. The others are averaged in, and the mean is unsound if they are the majority.", "By our own rule, a cell is partly crystallised if its cations' strongest Bragg peak is over half a perfect crystal's. Glassy ones have 0.15 to 0.4 of it, and some lie between.", "The hybrid's gaps of these glasses can miss those of real films by about 2 eV either way. Silica's is 9.9 eV against a measured 8.9 (Afanas'ev and Stesmans, 2000)."], "against_photoemission": "This very pair wasn't compared. In the check's TiO₂ on Si, the barrier for holes is 1.13 eV above one group's measured value. This design may miss by another amount.", "this_stack": {"electron_barrier_ev": null, "hole_barrier_ev": null, "r2scan_gap_at_one_k_point_ev": 0.026}, "mean_of_all_stacks": {"electron_barrier_ev": null, "hole_barrier_ev": null, "percent_with_a_gap": 10.0}, "partly_crystallised": false, "strongest_bragg_peak_of_the_cations": 0.331, "mean_atom_of_the_channel_faces": {"bonds_to_insulator_anions": 2.062, "bonds_to_insulator_cations": 0.0, "bonds_along_the_face": 0.0, "share_with_under_four_bonds": 0.0}, "largest_force_left_ev_angstrom": 0.105, "quench_ps": 14.4, "structure_from_learned_potential": {"lattice_angstrom": [[10.88, 0.0, 0.0], [0.0, 10.88, 0.0], [0.0, 0.0, 31.048]], "sites_fractional": [["Si", 0.9764, 0.9752, 0.4427], ["Si", 0.271, 0.2726, 0.439], ["Si", 0.0355, 0.51, 0.4395], ["Si", 0.214, 0.7382, 0.4425], ["Si", 0.5157, 0.0333, 0.4347], ["Si", 0.744, 0.2234, 0.4389], ["Si", 0.5065, 0.4401, 0.4605], ["Si", 0.7723, 0.765, 0.4441], ["Si", 0.138, 0.3804, 0.3922], ["Si", 0.3731, 0.1332, 0.392], ["Si", 0.1155, 0.8727, 0.3945], ["Si", 0.3596, 0.6443, 0.3953], ["Si", 0.6261, 0.3771, 0.3991], ["Si", 0.8824, 0.1196, 0.3952], ["Si", 0.6271, 0.8741, 0.3989], ["Si", 0.8782, 0.6204, 0.3998], ["Si", 0.0042, 0.2515, 0.3517], ["Si", 0.2472, 0.9989, 0.3515], ["Si", 0.9948, 0.7458, 0.351], ["Si", 0.2577, 0.5069, 0.3497], ["Si", 0.5038, 0.256, 0.3506], ["Si", 0.7499, 0.9982, 0.3517], ["Si", 0.5016, 0.7529, 0.3531], ["Si", 0.7501, 0.5012, 0.3536], ["Si", 0.125, 0.125, 0.3066], ["Si", 0.375, 0.375, 0.3066], ["Si", 0.125, 0.625, 0.3066], ["Si", 0.375, 0.875, 0.3066], ["Si", 0.625, 0.125, 0.3066], ["Si", 0.875, 0.375, 0.3066], ["Si", 0.625, 0.625, 0.3066], ["Si", 0.875, 0.875, 0.3066], ["Si", 0.0, 0.0, 0.2628], ["Si", 0.25, 0.25, 0.2628], ["Si", 0.0, 0.5, 0.2628], ["Si", 0.25, 0.75, 0.2628], ["Si", 0.5, 0.0, 0.2628], ["Si", 0.75, 0.25, 0.2628], ["Si", 0.5, 0.5, 0.2628], ["Si", 0.75, 0.75, 0.2628], ["Si", 0.125, 0.375, 0.219], ["Si", 0.375, 0.125, 0.219], ["Si", 0.125, 0.875, 0.219], ["Si", 0.375, 0.625, 0.219], ["Si", 0.625, 0.375, 0.219], ["Si", 0.875, 0.125, 0.219], ["Si", 0.625, 0.875, 0.219], ["Si", 0.875, 0.625, 0.219], ["Si", 0.0, 0.25, 0.1752], ["Si", 0.25, 0.0, 0.1752], ["Si", 0.0, 0.75, 0.1752], ["Si", 0.25, 0.5, 0.1752], ["Si", 0.5, 0.25, 0.1752], ["Si", 0.75, 0.0, 0.1752], ["Si", 0.5, 0.75, 0.1752], ["Si", 0.75, 0.5, 0.1752], ["Si", 0.125, 0.125, 0.1314], ["Si", 0.375, 0.375, 0.1314], ["Si", 0.125, 0.625, 0.1314], ["Si", 0.375, 0.875, 0.1314], ["Si", 0.625, 0.125, 0.1314], ["Si", 0.875, 0.375, 0.1314], ["Si", 0.625, 0.625, 0.1314], ["Si", 0.875, 0.875, 0.1314], ["Si", 0.9954, 0.002, 0.0878], ["Si", 0.2558, 0.2466, 0.0871], ["Si", 0.9981, 0.5053, 0.0847], ["Si", 0.2448, 0.7519, 0.0852], ["Si", 0.4973, 0.0016, 0.0884], ["Si", 0.7466, 0.2554, 0.0885], ["Si", 0.4932, 0.5078, 0.0887], ["Si", 0.7574, 0.7426, 0.0882], ["Si", 0.1301, 0.3762, 0.0453], ["Si", 0.3851, 0.1252, 0.0404], ["Si", 0.1172, 0.8794, 0.0416], ["Si", 0.3706, 0.6268, 0.0412], ["Si", 0.6256, 0.3895, 0.0477], ["Si", 0.8629, 0.1258, 0.0452], ["Si", 0.6216, 0.8658, 0.0511], ["Si", 0.8767, 0.6312, 0.0362], ["Si", 0.0178, 0.229, 0.0078], ["Si", 0.2284, 0.0227, 0.0003], ["Si", 0.9645, 0.7981, 0.9927], ["Si", 0.2781, 0.469, 0.9995], ["Si", 0.5024, 0.279, 0.001], ["Si", 0.7391, 0.9835, 0.0059], ["Si", 0.518, 0.7397, 0.0018], ["Si", 0.718, 0.5265, 0.9979], ["O", 0.8297, 0.9427, 0.5505], ["O", 0.4123, 0.2468, 0.8363], ["O", 0.3984, 0.114, 0.6466], ["O", 0.3841, 0.366, 0.9892], ["Ti", 0.4999, 0.978, 0.9367], ["O", 0.0945, 0.3083, 0.6584], ["O", 0.2411, 0.8346, 0.4809], ["O", 0.2907, 0.9981, 0.8432], ["O", 0.733, 0.7851, 0.7087], ["O", 0.8086, 0.6069, 0.8477], ["O", 0.1425, 0.2694, 0.899], ["Ti", 0.6352, 0.8841, 0.7412], ["Ti", 0.1501, 0.8692, 0.7131], ["O", 0.5004, 0.2213, 0.7258], ["Ti", 0.7798, 0.0386, 0.5933], ["O", 0.6122, 0.9971, 0.5893], ["Sc", 0.2347, 0.0056, 0.5026], ["Ti", 0.6769, 0.2794, 0.5337], ["O", 0.0898, 0.8072, 0.7728], ["Ti", 0.731, 0.0359, 0.8719], ["O", 0.0366, 0.0576, 0.9033], ["Ti", 0.2486, 0.5647, 0.6871], ["O", 0.6059, 0.4599, 0.6619], ["O", 0.0174, 0.2269, 0.7522], ["Ti", 0.1869, 0.4408, 0.8995], ["O", 0.5934, 0.3706, 0.8804], ["O", 0.8717, 0.3935, 0.8022], ["O", 0.4219, 0.894, 0.6157], ["O", 0.8138, 0.2448, 0.4874], ["O", 0.2969, 0.7159, 0.8109], ["O", 0.1178, 0.5515, 0.6502], ["O", 0.049, 0.5158, 0.8907], ["O", 0.0319, 0.0394, 0.4875], ["O", 0.8482, 0.9196, 0.8676], ["O", 0.1235, 0.6232, 0.4581], ["O", 0.2634, 0.9424, 0.7534], ["O", 0.0313, 0.7417, 0.7009], ["Ti", 0.8898, 0.336, 0.7507], ["Ti", 0.9279, 0.5002, 0.8465], ["O", 0.9566, 0.2796, 0.9632], ["O", 0.7162, 0.7022, 0.4877], ["Ti", 0.9968, 0.8927, 0.8941], ["O", 0.6374, 0.5563, 0.7411], ["O", 0.8798, 0.3526, 0.8837], ["Sc", 0.5016, 0.4111, 0.7318], ["O", 0.6176, 0.6352, 0.9863], ["O", 0.0667, 0.564, 0.8102], ["O", 0.2696, 0.983, 0.9521], ["O", 0.5995, 0.3853, 0.4969], ["Ti", 0.9664, 0.2304, 0.9084], ["Ti", 0.2517, 0.5574, 0.8001], ["O", 0.9705, 0.8005, 0.6074], ["O", 0.3557, 0.0465, 0.555], ["O", 0.8601, 0.6541, 0.7683], ["O", 0.3866, 0.4661, 0.78], ["O", 0.5038, 0.0385, 0.7764], ["Ti", 0.4814, 0.3965, 0.8317], ["Ti", 0.6913, 0.6332, 0.8003], ["Sc", 0.8889, 0.7955, 0.6652], ["Ti", 0.2609, 0.0002, 0.6085], ["Sc", 0.3858, 0.067, 0.7258], ["Ti", 0.5041, 0.9978, 0.5367], ["O", 0.0106, 0.7916, 0.943], ["O", 0.4721, 0.8246, 0.9618], ["O", 0.2409, 0.176, 0.7082], ["Sc", 0.7219, 0.3224, 0.6311], ["O", 0.849, 0.8957, 0.9869], ["O", 0.542, 0.5983, 0.5665], ["O", 0.7519, 0.2486, 0.7312], ["O", 0.8759, 0.8703, 0.4577], ["O", 0.0294, 0.2561, 0.5514], ["Sc", 0.2319, 0.0881, 0.8985], ["O", 0.5124, 0.9387, 0.6964], ["O", 0.2995, 0.7281, 0.7025], ["O", 0.943, 0.4641, 0.7164], ["O", 0.7482, 0.4536, 0.9539], ["O", 0.0417, 0.9978, 0.7057], ["Sc", 0.4647, 0.0738, 0.8423], ["Ti", 0.9912, 0.9152, 0.5696], ["Ti", 0.0152, 0.6531, 0.7587], ["O", 0.3837, 0.377, 0.6062], ["O", 0.4829, 0.5828, 0.4751], ["O", 0.5909, 0.3366, 0.7884], ["Ti", 0.5266, 0.0148, 0.6418], ["O", 0.7901, 0.1557, 0.9082], ["Ti", 0.3969, 0.7622, 0.6548], ["O", 0.5719, 0.5594, 0.8263], ["O", 0.5883, 0.1488, 0.5297], ["O", 0.2931, 0.4764, 0.8545], ["O", 0.6314, 0.1246, 0.4467], ["Ti", 0.0765, 0.1662, 0.7027], ["O", 0.01, 0.4042, 0.477], ["O", 0.5203, 0.8321, 0.5261], ["O", 0.3587, 0.6148, 0.6328], ["O", 0.5929, 0.2597, 0.96], ["O", 0.8328, 0.613, 0.6585], ["O", 0.79, 0.2053, 0.5812], ["O", 0.4341, 0.0144, 0.479], ["O", 0.6239, 0.3738, 0.5829], ["Ti", 0.495, 0.4907, 0.6102], ["O", 0.9103, 0.1855, 0.6693], ["Ti", 0.0057, 0.2258, 0.6115], ["O", 0.7927, 0.962, 0.652], ["Ti", 0.9671, 0.4932, 0.6592], ["O", 0.1609, 0.9382, 0.5619], ["O", 0.6657, 0.1203, 0.8274], ["Ti", 0.6185, 0.1789, 0.7678], ["O", 0.1085, 0.8469, 0.8568], ["O", 0.9656, 0.0545, 0.6024], ["O", 0.4184, 0.1045, 0.9089], ["O", 0.1896, 0.2059, 0.4779], ["O", 0.5831, 0.9552, 0.8854], ["Sc", 0.2882, 0.2781, 0.6505], ["Ti", 0.0134, 0.2438, 0.4959], ["O", 0.2279, 0.5043, 0.9523], ["Ti", 0.6761, 0.6178, 0.6884], ["O", 0.631, 0.7926, 0.7889], ["Ti", 0.5669, 0.6768, 0.5158], ["O", 0.1799, 0.5587, 0.7424], ["O", 0.8996, 0.384, 0.621], ["O", 0.3757, 0.3647, 0.4599], ["O", 0.5525, 0.7045, 0.6656], ["O", 0.3453, 0.4275, 0.6917], ["O", 0.1777, 0.1466, 0.6153], ["O", 0.1235, 0.1302, 0.993], ["Ti", 0.7, 0.3247, 0.9185], ["O", 0.2264, 0.9087, 0.6573], ["Ti", 0.2184, 0.8627, 0.8097], ["O", 0.7293, 0.025, 0.7427], ["Ti", 0.7811, 0.0971, 0.6897], ["O", 0.6348, 0.0185, 0.9693], ["O", 0.6557, 0.1523, 0.6555]]}, "structure_after_r2scan": {"lattice_angstrom": [[10.88, 0.0, 0.0], [0.0, 10.88, 0.0], [0.0, 0.0, 31.048]], "sites_fractional": [["Si", 0.9727, 0.9755, 0.44], ["Si", 0.2744, 0.2696, 0.4388], ["Si", 0.0376, 0.5057, 0.4381], ["Si", 0.2159, 0.7335, 0.4399], ["Si", 0.518, 0.0301, 0.4335], ["Si", 0.7434, 0.2216, 0.4387], ["Si", 0.5078, 0.4407, 0.4596], ["Si", 0.7736, 0.7615, 0.4435], ["Si", 0.1408, 0.3767, 0.3916], ["Si", 0.3749, 0.1308, 0.3916], ["Si", 0.1153, 0.8718, 0.3937], ["Si", 0.3654, 0.6372, 0.395], ["Si", 0.6274, 0.3761, 0.3987], ["Si", 0.8798, 0.1198, 0.3931], ["Si", 0.6271, 0.8695, 0.3987], ["Si", 0.8793, 0.6174, 0.3996], ["Si", 0.0046, 0.2514, 0.3511], ["Si", 0.2472, 0.9984, 0.3512], ["Si", 0.9943, 0.7442, 0.3507], ["Si", 0.2575, 0.5059, 0.3491], ["Si", 0.5041, 0.2558, 0.3505], ["Si", 0.7474, 0.9959, 0.3511], ["Si", 0.5009, 0.7511, 0.3523], ["Si", 0.7503, 0.5006, 0.3531], ["Si", 0.125, 0.125, 0.3066], ["Si", 0.375, 0.375, 0.3066], ["Si", 0.125, 0.625, 0.3066], ["Si", 0.375, 0.875, 0.3066], ["Si", 0.625, 0.125, 0.3066], ["Si", 0.875, 0.375, 0.3066], ["Si", 0.625, 0.625, 0.3066], ["Si", 0.875, 0.875, 0.3066], ["Si", 0.0, 0.0, 0.2628], ["Si", 0.25, 0.25, 0.2628], ["Si", 0.0, 0.5, 0.2628], ["Si", 0.25, 0.75, 0.2628], ["Si", 0.5, 0.0, 0.2628], ["Si", 0.75, 0.25, 0.2628], ["Si", 0.5, 0.5, 0.2628], ["Si", 0.75, 0.75, 0.2628], ["Si", 0.125, 0.375, 0.219], ["Si", 0.375, 0.125, 0.219], ["Si", 0.125, 0.875, 0.219], ["Si", 0.375, 0.625, 0.219], ["Si", 0.625, 0.375, 0.219], ["Si", 0.875, 0.125, 0.219], ["Si", 0.625, 0.875, 0.219], ["Si", 0.875, 0.625, 0.219], ["Si", 0.0, 0.25, 0.1752], ["Si", 0.25, 0.0, 0.1752], ["Si", 0.0, 0.75, 0.1752], ["Si", 0.25, 0.5, 0.1752], ["Si", 0.5, 0.25, 0.1752], ["Si", 0.75, 0.0, 0.1752], ["Si", 0.5, 0.75, 0.1752], ["Si", 0.75, 0.5, 0.1752], ["Si", 0.125, 0.125, 0.1314], ["Si", 0.375, 0.375, 0.1314], ["Si", 0.125, 0.625, 0.1314], ["Si", 0.375, 0.875, 0.1314], ["Si", 0.625, 0.125, 0.1314], ["Si", 0.875, 0.375, 0.1314], ["Si", 0.625, 0.625, 0.1314], ["Si", 0.875, 0.875, 0.1314], ["Si", 0.9948, 0.001, 0.0868], ["Si", 0.2559, 0.2461, 0.0872], ["Si", 0.9995, 0.503, 0.0844], ["Si", 0.2455, 0.7502, 0.0851], ["Si", 0.4996, 0.9993, 0.0882], ["Si", 0.7497, 0.2522, 0.0876], ["Si", 0.4943, 0.5054, 0.0887], ["Si", 0.758, 0.7432, 0.0874], ["Si", 0.1301, 0.3723, 0.0442], ["Si", 0.3863, 0.1234, 0.0408], ["Si", 0.1175, 0.8768, 0.0409], ["Si", 0.3688, 0.6214, 0.041], ["Si", 0.6267, 0.3862, 0.0476], ["Si", 0.8619, 0.1216, 0.0418], ["Si", 0.6226, 0.866, 0.0491], ["Si", 0.8769, 0.6277, 0.0353], ["Si", 0.0224, 0.2229, 0.0058], ["Si", 0.2314, 0.0199, 0.0008], ["Si", 0.9667, 0.7932, 0.9925], ["Si", 0.2789, 0.4628, 0.9983], ["Si", 0.5027, 0.2758, 0.0015], ["Si", 0.7387, 0.9774, 0.0005], ["Si", 0.5177, 0.7326, 0.0031], ["Si", 0.7163, 0.5232, 0.9976], ["O", 0.8234, 0.9498, 0.5525], ["O", 0.462, 0.2185, 0.8206], ["O", 0.4169, 0.1077, 0.6577], ["O", 0.3875, 0.3634, 0.987], ["Ti", 0.4766, 0.9715, 0.9388], ["O", 0.0982, 0.2668, 0.6518], ["O", 0.2486, 0.8285, 0.4783], ["O", 0.2753, 0.9831, 0.8423], ["O", 0.7247, 0.7943, 0.7135], ["O", 0.8055, 0.5843, 0.8458], ["O", 0.1385, 0.2554, 0.8954], ["Ti", 0.6209, 0.8981, 0.7511], ["Ti", 0.1493, 0.8389, 0.7104], ["O", 0.4975, 0.2106, 0.7344], ["Ti", 0.7749, 0.0456, 0.5968], ["O", 0.606, 0.0048, 0.5902], ["Sc", 0.2322, 0.9963, 0.5007], ["Ti", 0.6765, 0.2816, 0.5342], ["O", 0.0842, 0.7823, 0.7685], ["Ti", 0.7083, 0.0154, 0.8871], ["O", 0.03, 0.0437, 0.9032], ["Ti", 0.2498, 0.5402, 0.6868], ["O", 0.5936, 0.4555, 0.6628], ["O", 0.0113, 0.198, 0.7455], ["Ti", 0.1874, 0.4246, 0.8983], ["O", 0.5886, 0.3603, 0.8807], ["O", 0.8929, 0.3686, 0.8003], ["O", 0.4233, 0.8867, 0.6182], ["O", 0.8116, 0.2438, 0.4867], ["O", 0.2877, 0.7033, 0.8108], ["O", 0.121, 0.5216, 0.6504], ["O", 0.0511, 0.5, 0.8884], ["O", 0.0287, 0.0464, 0.4829], ["O", 0.8252, 0.9022, 0.8792], ["O", 0.1252, 0.6195, 0.4561], ["O", 0.2514, 0.9238, 0.7509], ["O", 0.0254, 0.7064, 0.6977], ["Ti", 0.8979, 0.3202, 0.747], ["Ti", 0.9274, 0.48, 0.845], ["O", 0.9629, 0.2772, 0.9611], ["O", 0.7207, 0.6944, 0.4869], ["Ti", 0.9861, 0.8801, 0.8949], ["O", 0.6239, 0.5641, 0.7423], ["O", 0.8726, 0.3413, 0.8829], ["Sc", 0.5077, 0.4051, 0.7294], ["O", 0.6168, 0.6314, 0.9846], ["O", 0.0649, 0.5473, 0.8089], ["O", 0.2817, 0.9779, 0.953], ["O", 0.6008, 0.3883, 0.4965], ["Ti", 0.9601, 0.2178, 0.9076], ["Ti", 0.2518, 0.5415, 0.7991], ["O", 0.9551, 0.8027, 0.6132], ["O", 0.3537, 0.0177, 0.5521], ["O", 0.853, 0.6366, 0.7675], ["O", 0.3907, 0.4582, 0.7783], ["O", 0.4954, 0.0036, 0.7788], ["Ti", 0.4945, 0.4001, 0.8305], ["Ti", 0.6896, 0.6276, 0.7997], ["Sc", 0.8853, 0.8191, 0.6724], ["Ti", 0.2575, 0.9607, 0.6025], ["Sc", 0.3829, 0.0558, 0.7263], ["Ti", 0.5089, 0.9938, 0.5354], ["O", 0.0184, 0.7823, 0.9431], ["O", 0.4639, 0.8198, 0.9648], ["O", 0.2304, 0.1485, 0.7057], ["Sc", 0.7161, 0.3322, 0.6342], ["O", 0.8511, 0.8893, 0.9834], ["O", 0.5355, 0.5938, 0.5657], ["O", 0.7463, 0.2562, 0.7336], ["O", 0.8747, 0.8699, 0.4564], ["O", 0.026, 0.2512, 0.5511], ["Sc", 0.2233, 0.0779, 0.898], ["O", 0.5121, 0.9274, 0.701], ["O", 0.298, 0.7058, 0.7048], ["O", 0.9468, 0.4624, 0.7159], ["O", 0.7453, 0.447, 0.9536], ["O", 0.0282, 0.9589, 0.6969], ["Sc", 0.458, 0.0432, 0.8433], ["Ti", 0.9787, 0.9147, 0.5741], ["Ti", 0.0093, 0.6263, 0.7567], ["O", 0.3834, 0.3628, 0.6056], ["O", 0.4846, 0.5847, 0.4735], ["O", 0.6096, 0.3545, 0.7879], ["Ti", 0.5317, 0.0003, 0.6454], ["O", 0.7891, 0.1509, 0.9124], ["Ti", 0.3854, 0.7502, 0.6559], ["O", 0.5643, 0.5554, 0.8284], ["O", 0.5872, 0.1522, 0.5295], ["O", 0.2947, 0.4527, 0.8525], ["O", 0.6337, 0.1204, 0.4459], ["Ti", 0.0678, 0.1364, 0.6949], ["O", 0.0109, 0.4004, 0.4756], ["O", 0.5325, 0.8303, 0.5249], ["O", 0.3559, 0.6001, 0.634], ["O", 0.5899, 0.2481, 0.9598], ["O", 0.8186, 0.6318, 0.6601], ["O", 0.7932, 0.216, 0.5825], ["O", 0.4379, 0.0118, 0.4778], ["O", 0.6231, 0.3761, 0.5832], ["Ti", 0.4906, 0.4806, 0.61], ["O", 0.8931, 0.1869, 0.6711], ["Ti", 0.9758, 0.2322, 0.6098], ["O", 0.7668, 0.9687, 0.6547], ["Ti", 0.9575, 0.5236, 0.6614], ["O", 0.145, 0.9215, 0.5566], ["O", 0.6589, 0.0883, 0.8378], ["Ti", 0.598, 0.1842, 0.7811], ["O", 0.0819, 0.8371, 0.8515], ["O", 0.9626, 0.0562, 0.6071], ["O", 0.4065, 0.1034, 0.9043], ["O", 0.1954, 0.2026, 0.4779], ["O", 0.5494, 0.928, 0.8882], ["Sc", 0.2898, 0.2513, 0.6484], ["Ti", 0.0156, 0.239, 0.495], ["O", 0.2274, 0.4935, 0.9504], ["Ti", 0.6724, 0.6426, 0.6924], ["O", 0.642, 0.7875, 0.7953], ["Ti", 0.57, 0.6709, 0.5158], ["O", 0.1802, 0.5362, 0.7426], ["O", 0.894, 0.399, 0.6283], ["O", 0.3777, 0.3643, 0.459], ["O", 0.5485, 0.708, 0.6633], ["O", 0.345, 0.4037, 0.6915], ["O", 0.2126, 0.1066, 0.6136], ["O", 0.129, 0.1268, 0.9883], ["Ti", 0.6982, 0.3168, 0.9194], ["O", 0.2246, 0.8642, 0.654], ["Ti", 0.2042, 0.8477, 0.8078], ["O", 0.7166, 0.0337, 0.7486], ["Ti", 0.7597, 0.1129, 0.6942], ["O", 0.6441, 0.0036, 0.9586], ["O", 0.6466, 0.1661, 0.6564]]}, "definitions": "The barrier for holes is the channel's valence edge less the insulator's, and that for electrons is the insulator's conduction edge less the channel's. By our own rule, the glass's valence edge passes over one filled level for every 20 anions, which in oxides usually puts it 0.2 to 0.7 eV under the highest, and with nitrogen can put it further. Its conduction edge passes over up to as many empty levels that are spread over fewer than ten atoms.", "notes_on_the_results": {"why_null": "Most of this design's stacks have no gap, so charge can cross their interfaces and pin the line-up. The mean barriers are left null, as are those of each stack with no gap."}, "run_times": ["r²SCAN and HSE06 on the channel's crystal in our DFT code (8 atoms): 26 s on 16 vCPUs (Intel Xeon).", "melt, quench and vibrations of the glass with PET-MAD, 6 runs (116 atoms): 2,890 to 3,212 s each on 4 vCPUs (AMD EPYC).", "r²SCAN relaxation of the glass in our DFT code, 6 runs (116 atoms): 188 to 432 s each on 16 vCPUs (AMD EPYC, Intel Xeon).", "levels of the glass in our DFT code, once with HSE06 and twice with dielectric-dependent PBE0, 6 runs (116 atoms): 326 to 582 s each on 16 vCPUs (AMD EPYC, Intel Xeon).", "melt and quench of the insulator on the channel with PET-MAD, 10 runs (220 atoms): 549 to 1,225 s each on 16 vCPUs (AMD EPYC, Intel Xeon).", "r²SCAN relaxation of the stack in our DFT code, 10 runs (220 atoms): 139 to 567 s each on 16 vCPUs (AMD EPYC, Intel Xeon)."]}